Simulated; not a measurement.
{"material": "amorphous SiO₂/largely crystalline HfO₂ with an oxide layer of 50% Ca and 50% Na", "family": "dipole layers between amorphous silica and largely crystalline hafnia", "design": {"dopant": "Na", "codopant": "Ca", "share": 50}, "added_cations_1e14_per_cm2": {"Ca": 3.63, "Na": 3.63}, "method": "Learned potentials made this structure. NEP89 quenched the two films, and PET-MAD relaxed them, and then, with every mass set to 25 u, melted the middle of the stack at 5000 K, held it at 3200 K for 4.5 ps, cooled it to 1400 K in 9 ps and then to 100 K, and relaxed it. r²SCAN at 500 eV (PAW, Γ point, dipole correction) then relaxed it for up to 12 steps, towards 0.12 eV/Å. Atoms tagged 0 stayed where the potentials put them, and those tagged 2 moved as one body. The undoped stacks' and crystalline oxides' values were calculated beforehand in the DFT code, with the same PAW files. A threshold shift is the vacuum step of a blank, which is the same stack with a layer of HfO₂, less this stack's.", "check_against_measurements": "This method missed its check: for six elements, differences between mean shifts were 0.32 V off, where 0.25 was allowed and predicting no change gives 0.44. That supports a large change's direction, and not its size. The other quantities are unchecked. No measured shift was compared for Ca. No measured shift was compared for Na.", "limits": "There is no silicon channel, gate metal or fixed charge, and the layer was put at the interface by hand. The potentials have no explicit long-range electrostatics. PET-MAD's energies favour large dipoles more than r²SCAN's do, so it probably exaggerates differences between layers. The slab's free faces can set its gap. The melt's height is fixed by an assumed volume for each oxide, which the added thickness mostly repeats.", "note": "This is one small glass. Its step scatters from glass to glass by 0.6 to 1.2 V, depending on the layer, so only the mean of many is a prediction. A state's shares are as the DFT code divides it among the atoms, and another division would give other shares.", "zero_of_the_shifts": "The blank only adds HfO₂ to HfO₂, which should shift nothing, yet its vacuum step lies 0.26 ± 0.05 V from that of the stack with no layer, for an unknown cause. So the zero of these shifts is unsure by about that much, and those from the blank were mostly more negative than the measured ones.", "threshold_shift_of_all_cells_V": {"mean": -1.185, "standard_error": 0.087, "cells": 128, "mean_from_the_stack_with_no_layer": -0.92}, "r2SCAN": {"vacuum_step_hafnia_less_silica_eV": -0.626, "slab_gap_eV": 3.946, "highest_filled_state_shares": {"Si": 0.02, "O": 0.95, "Hf": 0.0, "Na": 0.01, "Ca": 0.02}, "lowest_empty_state_shares": {"Si": 0.06, "O": 0.53, "Hf": 0.27, "Na": 0.07, "Ca": 0.08}, "threshold_shift_V": -0.335, "largest_force_left_eV_per_angstrom": 0.777, "dopants": {"Ca": {"effective_coordination_number": 4.62, "oxygen_bond_angstrom": 2.327, "share_of_its_oxygens_on_Si": 0.72, "share_of_its_oxygens_on_Hf": 0.39}, "Na": {"effective_coordination_number": 4.21, "oxygen_bond_angstrom": 2.446, "share_of_its_oxygens_on_Si": 0.8, "share_of_its_oxygens_on_Hf": 0.4}}, "Si_O_Si_bridges": 41, "oxygens_on_one_Si": 14, "O_O_bonds": 0}, "structure_from_the_learned_potentials": {"cell_angstrom": [10.5, 10.5, 28.0], "elements": "Si O Si O O Si Si O Si O O O O Si O Si O O O O Si O Si O O Si Si Si O O O O Si O O Si O O O Si O O O Si O Si O O O O O O O Si Si O O O O O O O Si Si Si O Si O O Si O O Hf Hf Hf Hf Hf O O O Hf Hf O Hf Hf O O O O O O Hf O O O O O O Hf Hf O Hf O O O O O O Hf O O O Hf O Hf O Hf Hf O O O O O Hf O Hf O O O O O Hf Hf O Hf Hf O O O O O O O O Na Na O O Ca Ca O O Ca O Na Ca Na O", "tags": "11110010100100000000010111100001010100101010001010110011000111111111001122212222211122112112121211111212111212122212112122121212122112212111212211111111111111", "positions_angstrom": [[7.019, 4.783, 8.946], [6.308, 2.937, 11.483], [9.426, 0.807, 11.238], [10.104, 8.754, 9.89], [0.617, 8.298, 5.661], [5.634, 7.336, 8.341], [4.981, 3.364, 10.561], [6.863, 6.361, 8.791], [5.109, 9.56, 15.776], [8.092, 10.269, 7.737], [0.619, 5.64, 5.796], [4.825, 8.036, 9.556], [3.835, 1.949, 5.17], [0.667, 4.243, 6.627], [4.625, 6.351, 7.515], [8.202, 0.136, 6.143], [4.425, 3.103, 7.412], [7.179, 9.641, 5.331], [0.771, 4.534, 8.225], [8.822, 2.155, 8.371], [4.677, 1.736, 8.25], [5.591, 4.231, 9.357], [8.435, 2.931, 7.004], [2.277, 9.167, 9.886], [6.084, 5.928, 13.393], [2.912, 5.614, 11.433], [2.434, 3.896, 13.923], [1.352, 7.004, 6.257], [7.817, 1.752, 6.02], [5.42, 7.312, 5.169], [9.778, 3.491, 6.304], [9.033, 2.339, 16.857], [3.579, 0.453, 5.813], [8.573, 6.486, 14.305], [2.006, 3.444, 6.194], [3.65, 8.57, 10.619], [9.753, 10.49, 5.662], [1.272, 7.04, 7.89], [4.327, 9.522, 11.674], [5.799, 8.831, 5.735], [3.473, 2.808, 13.47], [2.869, 7.014, 5.708], [2.26, 5.257, 12.869], [7.788, 0.97, 8.786], [6.238, 1.427, 8.574], [0.658, 9.84, 6.158], [8.045, 4.38, 10.13], [2.009, 0.063, 5.604], [9.882, 6.279, 9.674], [0.725, 9.852, 7.767], [8.124, 0.455, 10.275], [9.143, 2.462, 11.377], [3.978, 0.544, 7.392], [3.627, 3.347, 6.016], [9.552, 7.498, 10.811], [0.3, 0.636, 10.214], [5.976, 8.555, 7.328], [4.214, 4.76, 5.417], [7.401, 4.099, 7.527], [3.474, 7.126, 11.456], [8.054, 7.756, 11.302], [4.185, 2.122, 9.8], [7.472, 5.366, 13.984], [0.815, 5.97, 9.038], [7.869, 3.503, 11.49], [3.981, 4.417, 11.232], [0.785, 9.71, 9.423], [0.039, 7.231, 12.045], [4.566, 9.791, 5.253], [4.319, 6.324, 5.913], [9.574, 0.25, 12.704], [1.87, 5.569, 10.189], [6.8, 4.322, 21.299], [9.388, 2.569, 22.398], [4.137, 9.571, 22.39], [2.573, 4.317, 17.329], [9.39, 9.568, 22.395], [8.241, 0.822, 22.823], [5.391, 6.07, 20.814], [2.669, 6.071, 21.01], [1.554, 4.322, 21.302], [5.135, 6.053, 18.716], [4.008, 4.303, 18.856], [0.001, 2.507, 18.617], [9.387, 6.067, 22.397], [5.431, 4.324, 22.774], [9.292, 7.816, 18.916], [1.275, 4.293, 19.092], [0.181, 7.824, 22.764], [3.735, 6.164, 17.204], [6.512, 2.48, 17.239], [1.554, 7.822, 21.294], [1.784, 0.661, 15.064], [8.239, 4.322, 22.826], [3.972, 7.842, 19.101], [0.18, 4.317, 22.772], [3.958, 9.017, 16.846], [1.228, 0.829, 19.147], [2.474, 7.754, 17.675], [2.631, 0.861, 16.736], [1.427, 9.506, 17.277], [6.803, 7.816, 21.296], [6.385, 6.229, 17.113], [2.667, 2.574, 21.014], [6.523, 0.724, 19.159], [1.299, 2.568, 17.061], [8.912, 9.582, 17.104], [0.142, 2.564, 20.816], [5.049, 2.504, 18.631], [7.921, 6.068, 21.004], [6.581, 7.893, 19.099], [5.388, 2.58, 20.814], [6.804, 0.822, 21.296], [2.666, 9.572, 21.002], [10.473, 9.628, 18.693], [5.43, 0.823, 22.762], [7.836, 0.834, 17.57], [5.096, 9.538, 18.751], [8.241, 7.814, 22.823], [8.895, 6.067, 17.16], [7.916, 2.573, 21.009], [2.99, 7.825, 22.821], [6.352, 9.665, 16.954], [4.137, 2.573, 22.4], [1.239, 7.812, 19.232], [1.551, 0.821, 21.296], [9.259, 4.179, 18.709], [2.99, 0.82, 22.821], [7.155, 4.384, 15.274], [0.139, 9.573, 20.81], [5.431, 7.822, 22.767], [7.876, 7.776, 17.513], [7.716, 4.296, 17.289], [2.99, 4.325, 22.831], [4.139, 6.072, 22.4], [10.34, 5.97, 18.678], [5.39, 9.567, 20.807], [4.014, 0.689, 18.585], [4.54, 0.513, 15.44], [6.548, 4.394, 19.039], [0.146, 6.067, 20.817], [9.232, 0.836, 18.973], [0.181, 0.816, 22.77], [7.913, 9.569, 21.013], [5.15, 2.694, 15.048], [9.258, 8.575, 13.383], [3.79, 2.654, 16.995], [1.222, 6.139, 17.216], [10.413, 5.54, 13.41], [4.863, 6.233, 15.225], [2.953, 4.661, 15.294], [0.848, 3.542, 14.034], [10.434, 1.689, 14.69], [8.213, 4.355, 12.825], [3.403, 0.574, 13.274], [6.051, 7.972, 12.324], [0.271, 2.911, 9.73], [5.478, 8.479, 14.671]]}, "structure_after_r2SCAN": {"cell_angstrom": [10.5, 10.5, 28.0], "elements": "Si O Si O O Si Si O Si O O O O Si O Si O O O O Si O Si O O Si Si Si O O O O Si O O Si O O O Si O O O Si O Si O O O O O O O Si Si O O O O O O O Si Si Si O Si O O Si O O Hf Hf Hf Hf Hf O O O Hf Hf O Hf Hf O O O O O O Hf O O O O O O Hf Hf O Hf O O O O O O Hf O O O Hf O Hf O Hf Hf O O O O O Hf O Hf O O O O O Hf Hf O Hf Hf O O O O O O O O Na Na O O Ca Ca O O Ca O Na Ca Na O", "tags": "11110010100100000000010111100001010100101010001010110011000111111111001122212222211122112112121211111212111212122212112122121212122112212111212211111111111111", "positions_angstrom": [[7.025, 4.783, 8.924], [6.391, 2.985, 11.463], [9.422, 0.818, 11.158], [10.205, 8.72, 10.012], [0.617, 8.298, 5.661], [5.634, 7.336, 8.341], [5.023, 3.38, 10.571], [6.863, 6.361, 8.791], [4.735, 9.014, 15.17], [8.092, 10.269, 7.737], [0.619, 5.64, 5.796], [4.837, 7.978, 9.578], [3.835, 1.949, 5.17], [0.667, 4.243, 6.627], [4.625, 6.351, 7.515], [8.202, 0.136, 6.143], [4.425, 3.103, 7.412], [7.179, 9.641, 5.331], [0.771, 4.534, 8.225], [8.822, 2.155, 8.371], [4.677, 1.736, 8.25], [5.605, 4.227, 9.34], [8.435, 2.931, 7.004], [2.304, 9.19, 9.823], [5.977, 5.591, 13.074], [2.935, 5.629, 11.379], [2.175, 3.578, 13.397], [1.352, 7.004, 6.257], [7.817, 1.752, 6.02], [5.42, 7.312, 5.169], [9.778, 3.491, 6.304], [8.731, 1.692, 16.306], [3.579, 0.453, 5.813], [8.09, 6.461, 14.486], [2.006, 3.444, 6.194], [3.644, 8.596, 10.575], [9.753, 10.49, 5.662], [1.272, 7.04, 7.89], [4.368, 9.56, 11.562], [5.799, 8.831, 5.735], [2.815, 2.424, 12.502], [2.869, 7.014, 5.708], [2.252, 5.22, 12.796], [7.788, 0.97, 8.786], [6.238, 1.427, 8.574], [0.658, 9.84, 6.158], [8.097, 4.398, 10.047], [2.009, 0.063, 5.604], [9.979, 6.268, 9.792], [0.725, 9.852, 7.767], [8.106, 0.439, 10.258], [9.199, 2.47, 11.332], [3.978, 0.544, 7.392], [3.627, 3.347, 6.016], [9.625, 7.462, 10.928], [0.319, 0.636, 10.185], [5.976, 8.555, 7.328], [4.214, 4.76, 5.417], [7.401, 4.099, 7.527], [3.395, 7.169, 11.433], [8.103, 7.709, 11.303], [4.192, 2.158, 9.797], [7.319, 5.156, 13.812], [0.837, 5.95, 9.032], [7.971, 3.555, 11.412], [4.094, 4.515, 11.241], [0.79, 9.707, 9.416], [-0.005, 7.191, 12.251], [4.566, 9.791, 5.253], [4.319, 6.324, 5.913], [9.488, 0.206, 12.601], [1.952, 5.488, 10.112], [6.571, 3.606, 20.635], [9.159, 1.853, 21.734], [3.908, 8.855, 21.727], [2.365, 3.616, 16.779], [9.161, 8.852, 21.731], [8.012, 0.106, 22.159], [5.162, 5.354, 20.151], [2.44, 5.355, 20.346], [1.325, 3.606, 20.638], [4.923, 5.382, 18.048], [3.816, 3.588, 18.244], [-0.288, 1.797, 18.019], [9.158, 5.351, 21.733], [5.202, 3.608, 22.11], [9.056, 7.106, 18.106], [1.064, 3.65, 18.464], [-0.048, 7.108, 22.1], [3.419, 5.444, 16.642], [6.189, 1.738, 16.558], [1.325, 7.106, 20.63], [1.294, 0.122, 14.604], [8.01, 3.606, 22.162], [3.705, 7.131, 18.5], [-0.049, 3.601, 22.108], [3.745, 8.178, 16.197], [1.025, 0.144, 18.368], [2.214, 7.044, 17.063], [2.177, 0.206, 16.272], [1.131, 8.733, 16.611], [6.574, 7.1, 20.632], [6.005, 5.7, 16.358], [2.438, 1.858, 20.35], [6.293, 0.017, 18.52], [0.925, 2.023, 16.424], [8.619, 8.899, 16.354], [-0.087, 1.848, 20.152], [4.776, 1.734, 18.007], [7.692, 5.352, 20.34], [6.355, 7.188, 18.392], [5.159, 1.864, 20.151], [6.575, 0.106, 20.632], [2.438, 8.856, 20.339], [10.152, 8.868, 17.996], [5.201, 0.107, 22.099], [7.536, 0.097, 16.912], [4.879, 8.766, 18.101], [8.012, 7.098, 22.159], [8.616, 5.205, 16.631], [7.687, 1.857, 20.345], [2.761, 7.109, 22.157], [6.013, 9.15, 16.271], [3.908, 1.857, 21.736], [0.966, 7.053, 18.585], [1.322, 0.105, 20.632], [9.034, 3.443, 18.224], [2.761, 0.104, 22.158], [7.16, 3.835, 14.771], [-0.09, 8.857, 20.146], [5.202, 7.106, 22.103], [7.641, 6.973, 16.607], [7.538, 3.436, 16.74], [2.761, 3.609, 22.167], [3.91, 5.356, 21.736], [10.099, 5.264, 18.042], [5.161, 8.851, 20.144], [3.77, -0.091, 17.972], [3.984, -0.107, 14.915], [6.327, 3.718, 18.38], [-0.083, 5.351, 20.153], [8.991, 0.084, 18.297], [-0.048, 0.1, 22.106], [7.684, 8.853, 20.35], [4.623, 2.079, 14.434], [9.225, 8.676, 13.52], [3.415, 1.895, 16.509], [0.894, 5.482, 16.435], [10.372, 5.608, 13.77], [4.412, 5.866, 14.599], [3.026, 3.822, 14.777], [0.58, 3.492, 13.657], [10.197, 1.559, 14.331], [8.379, 4.542, 12.645], [2.809, 0.168, 12.849], [6.035, 7.73, 11.996], [1.088, 2.947, 10.276], [5.178, 8.028, 14.028]]}, "run_times": ["melt and quench of 2 cells with the learned potential PET-MAD, 64 runs (158 atoms): 2,185 to 5,118 s each on 4 vCPUs (AMD EPYC, Intel Xeon).", "r²SCAN relaxation, 128 runs (158 atoms): 114 to 1,376 s each on 16 vCPUs (AMD EPYC, Intel Xeon).", "HSE06 single point, 4 runs (158 atoms): 381 to 628 s each on 16 vCPUs (AMD EPYC)."]}